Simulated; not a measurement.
{"formula": "W2MnFe5B2", "space_group": "P4/mbm", "property": "electric field gradients and quadrupole couplings", "method": {"name": "r²SCAN", "program": "dft", "known_error": "In our tests on 74 crystals, none a known magnet or with a U, 83 quadrupole couplings lay typically 10% from the measured ones, but small ones can be far off, and in four salts with nearly degenerate d orbitals Fe's Mössbauer splittings were mostly 1.6 to 3 times too large."}, "notes": ["The gradients are for atoms at rest. Vzz is the tensor's principal value of largest size. A coupling is the size of eQVzz/h, for the isotope's tabulated quadrupole moment Q (Stone, IAEA, INDC(NDS)-0833, 2021). A site's number counts its element's sites in the structure's order.", "Spin–orbit coupling is left out, which can move the gradients at and beside W. In our tests it moved some heavy elements' by next to nothing, and Bi's in Bi₂Se₃ by over half.", "We haven't compared a gradient at W with measurement, so the known error doesn't cover it.", "The remaining notes are on the crystal's structure and ground state.", "r²SCAN puts the magnetic metals Cr, Fe and Co too low in energy beside many of their compounds, so one that has been made can seem unstable, most of all where that element is among its competing phases.", "r²SCAN can give a metal moments that are too large, or that the real one lacks, and can choose the wrong order."], "caution": "Some of these results are doubtful; see the notes after them.", "values": {"sites": {"W": {"Vzz_1e21_V_per_m2": 13.3, "asymmetry": 0.28}, "Mn": {"Vzz_1e21_V_per_m2": -1.73, "asymmetry": 0.0, "isotope": "55Mn", "quadrupole_coupling_size_MHz": 13.8, "highest_NQR_line_MHz": 4.15}, "Fe1": {"Vzz_1e21_V_per_m2": -2.09, "asymmetry": 0.46}, "Fe2": {"Vzz_1e21_V_per_m2": -2.07, "asymmetry": 0.67}, "B": {"Vzz_1e21_V_per_m2": -0.43, "asymmetry": 0.39, "Vzz_axis": "along c", "isotope": "11B", "quadrupole_coupling_size_MHz": 0.423, "highest_NQR_line_MHz": 0.217}}}, "structure": {"cell": {"a": 8.426, "c": 2.987}, "sites": [["W", "4g", 0.1779, 0.6779, 0], ["Mn", "2a", 0, 0, 0], ["Fe", "2c", 0, 0.5, 0.5], ["Fe", "8j", 0.0678, 0.217, 0.5], ["B", "4g", 0.3792, 0.8792, 0]], "relaxed_in": "r²SCAN", "starting_structure": "a calculated one from the Alexandria database"}, "ground_state": {"method": "r²SCAN", "program": "dft", "energy_above_hull_meV_per_atom": 179, "magnetic_order": "ferrimagnetic", "kind_of_order_is_decided_in_this_method": false}, "notes_on_the_results": {"notes": ["By Löwdin's projections, B's p orbital along the axis of Vzz holds 0.98 electrons, and the two across it 0.97 each on average. These counts move charge from anions to cations, so they compare only between sites with like neighbours, and to about 0.03 electron. In our tests an imbalance of under 0.2 electron followed the gradient poorly.", "At W, Mn, Fe1 and Fe2, a coarser mesh of k-points may change the gradient by up to a quarter, or by 0.04 × 10²¹ V/m² where it is small.", "The gradients are those of the magnetic state, whose order, uneven filling of the orbitals or slight distortion can give a site a gradient or an asymmetry that the structure's symmetry forbids. Where it makes a site's atoms differ, the largest is given. Vzz runs from −1.73 to −1.61 at Mn. An NQR line leaves out the hyperfine field of that order, which would split it.", "The remaining notes are on the crystal's structure and ground state.", "The magnetic order is undecided, since the lowest states are too close to rank with confidence.", "A non-collinear magnetic order, of which none was calculated, is likely to be lower."]}, "run_times": {"this_property": ["r²SCAN single point with electric field gradients, 2 runs (20 atoms, spin-polarised): 1.9 min (896 k-points) and 2.1 min (396 k-points) on 16 vCPUs.", "r²SCAN single point (20 atoms, 396 k-points, spin-polarised): 2.0 min on 16 vCPUs (Intel Xeon).", "Together these used 95 vCPU-minutes."]}}